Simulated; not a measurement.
{"formula": "K2AgVS4", "space_group": "Fddd", "property": "relaxed structure and ground state", "method": {"name": "optB86b-vdW", "program": "VASP 6.6.1", "in_general": "The crystal is relaxed with density functional theory in VASP, a plane-wave PAW code, using optB86b-vdW, a nonlocal van der Waals functional, with spin. DFT starts from a learned potential's guess (PET-MAD or PET-OMat) where that lies near the starting structure, and from the starting structure too where the guess goes far. A few collinear magnetic orders are tried wherever a moment survives, and the relaxation keeps the starting symmetry unless such an order lowers it. All this is at 0 K, for perfectly ordered crystals, without zero-point energy, spin–orbit coupling or a Hubbard U. VASP gives the energies, forces and stresses, and our own optimiser moves the atoms and the cell, with the stress corrected for the finite cutoff."}, "structure": {"origin_choice": 2, "cell": {"a": 5.751, "b": 12.776, "c": 21.965}, "sites": [["K", "16g", 0.125, 0.125, 0.443], ["Ag", "8a", 0.125, 0.125, 0.125], ["V", "8b", 0.125, 0.125, 0.625], ["S", "32h", 0.0793, 0.2724, 0.9336]], "relaxed_in": "optB86b-vdW", "starting_structure": "a measured one from the Crystallography Open Database", "before_relaxation": {"space_group": "Fddd", "origin_choice": 2, "cell": {"a": 5.807, "b": 12.939, "c": 22.296}, "sites": [["K", "16g", 0.125, 0.125, 0.4442], ["Ag", "8a", 0.125, 0.125, 0.125], ["V", "8b", 0.125, 0.125, 0.625], ["S", "32h", 0.0781, 0.2739, 0.9324]]}}, "values": {"volume_Å3_per_atom": 25.22, "density_g_per_cm3": 3.01, "formation_energy_eV_per_atom": -1.011, "band_gap_eV": 1.29, "least_direct_gap_eV": 1.38, "magnetic_order": "none"}, "measured": ["Measured at an unlisted temperature: a = 5.807 Å, b = 12.939 Å and c = 22.296 Å (Bensch and Dürichen, Chemische Berichte, 1996; COD 1509426). The relaxed volume is 3.7% smaller. In the measured cell, the relaxed fractional coordinates put every atom within 0.04 Å of its measured place."], "notes_on_the_results": {"notes": ["Relaxed K₂AgVS₄: space group Fddd, 16 atoms in the primitive cell, 25.22 Å³ per atom, 3.01 g/cm³", "Neighbours: K has 8 S (4 at 3.23, 2 at 3.37 and 2 at 3.67 Å). Ag has 4 S at 2.50 Å and 2 V at 2.88 Å [AgS₄ tetrahedron, angles 94 to 118°]. V has 4 S at 2.18 Å and 2 Ag at 2.88 Å [VS₄ tetrahedron, angles 106 to 115°]. S has 1 V at 2.18 Å, 1 Ag at 2.50 Å (V–S–Ag 75°) and 4 K (2 at 3.23, 1 at 3.37 and 1 at 3.67 Å). The shortest K–Ag distance is 3.81 Å and K–V 3.81 Å.", "Formation energy: −1.011 eV per atom, from bcc K (space group Im-3m), fcc Ag (space group Fm-3m), bcc V (space group Im-3m) and orthorhombic S₈ (space group Fddd).", "Magnetism: no moments survive from a start with parallel spins.", "Band gap (optB86b-vdW): 1.29 eV, indirect, from a point near k = (0.48, 0, 0) to Γ. The least direct gap is 1.38 eV, at a point near k = (0.48, 0, 0). Here k is in the reciprocal axes of the conventional cell."]}, "run_times": {"this_calculation": ["VASP, optB86b-vdW single point, 2 runs (16 atoms): 74 s (15 k-points, spin-polarised, light settings) and 1.9 min (81 k-points) on 32 vCPUs.", "The learned potential PET-OMat, finite-difference Hessian to precondition DFT's relaxation (16 atoms): 8 s on 4 vCPUs (AMD EPYC).", "VASP, optB86b-vdW relaxation (16 atoms, 15 k-points, 4 steps): 3.5 min on 32 vCPUs (Intel Xeon).", "VASP, optB86b-vdW single point with band energies (16 atoms, 32 k-points, bands at 106 k-points): 6.1 min on 32 vCPUs (AMD EPYC).", "Together these used 6.8 vCPU-hours."]}}